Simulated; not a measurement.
{"material": "amorphous SiO₂/largely crystalline HfO₂ with an oxide layer of 50% Hg and 50% Lu", "family": "dipole layers between amorphous silica and largely crystalline hafnia", "design": {"dopant": "Lu", "codopant": "Hg", "share": 50}, "added_cations_1e14_per_cm2": {"Hg": 3.63, "Lu": 3.63}, "method": "Learned potentials made this structure. NEP89 quenched the two films, and PET-MAD relaxed them, and then, with every mass set to 25 u, melted the middle of the stack at 5000 K, held it at 3200 K for 4.5 ps, cooled it to 1400 K in 9 ps and then to 100 K, and relaxed it. r²SCAN at 500 eV (PAW, Γ point, dipole correction) then relaxed it for up to 12 steps, towards 0.12 eV/Å. Atoms tagged 0 stayed where the potentials put them, and those tagged 2 moved as one body. The undoped stacks' and crystalline oxides' values were calculated beforehand in the DFT code, with the same PAW files. A threshold shift is the vacuum step of a blank, which is the same stack with a layer of HfO₂, less this stack's.", "check_against_measurements": "This method missed its check: for six elements, differences between mean shifts were 0.32 V off, where 0.25 was allowed and predicting no change gives 0.44. That supports a large change's direction, and not its size. The other quantities are unchecked. No measured shift was compared for Hg. No measured shift was compared for Lu.", "limits": "There is no silicon channel, gate metal or fixed charge, and the layer was put at the interface by hand. The potentials have no explicit long-range electrostatics. PET-MAD's energies favour large dipoles more than r²SCAN's do, so it probably exaggerates differences between layers. The slab's free faces can set its gap. The melt's height is fixed by an assumed volume for each oxide, which the added thickness mostly repeats.", "note": "This is one small glass. Its step scatters from glass to glass by 0.6 to 1.2 V, depending on the layer, so only the mean of many is a prediction. A state's shares are as the DFT code divides it among the atoms, and another division would give other shares.", "zero_of_the_shifts": "The blank only adds HfO₂ to HfO₂, which should shift nothing, yet its vacuum step lies 0.26 ± 0.05 V from that of the stack with no layer, for an unknown cause. So the zero of these shifts is unsure by about that much, and those from the blank were mostly more negative than the measured ones.", "left_out_of_the_mean_because": "the gap was under 0.2 eV", "r2SCAN": {"vacuum_step_hafnia_less_silica_eV": -0.591, "slab_gap_eV": 0.058, "highest_filled_state_shares": {"O": 0.94, "Si": 0.0, "Hf": 0.05, "Hg": 0.01, "Lu": 0.0}, "lowest_empty_state_shares": {"O": 0.56, "Si": 0.02, "Hf": 0.01, "Hg": 0.39, "Lu": 0.01}, "threshold_shift_V": -1.099, "largest_force_left_eV_per_angstrom": 0.52, "dopants": {"Hg": {"effective_coordination_number": 2.63, "oxygen_bond_angstrom": 2.181, "share_of_its_oxygens_on_Si": 0.6, "share_of_its_oxygens_on_Hf": 0.4}, "Lu": {"effective_coordination_number": 4.99, "oxygen_bond_angstrom": 2.199, "share_of_its_oxygens_on_Si": 0.25, "share_of_its_oxygens_on_Hf": 0.69}}, "Si_O_Si_bridges": 40, "oxygens_on_one_Si": 15, "O_O_bonds": 0}, "structure_from_the_learned_potentials": {"cell_angstrom": [10.5, 10.5, 29.0], "elements": "O O O O O O O O O Si O O Si Si O Si Si Si O O O O O O O Si O O O O O Si O O O O O O O O O O Si Si Si O Si O O O Si O O O Si Si O O Si Si Si O Si O Si Si O O Si O Si Si O Hf O O O O O O O Hf Hf O O O Hf Hf O Hf O O O Hf Hf O Hf O O O Hf O O O O O O Hf O O O O Hf O O Hf O Hf Hf O O O O Hf O Hf O O O O O Hf O Hf Hf O Hf Hf O Hf O Hf O O O Hg Hg Lu O O O Lu O O O O Lu Hg Hg O Lu O", "tags": "100100010010101110101101110110001101111000110010000000101110111110110000222121121221112121122211111112121211212221111122122112111222221221222122111111111111111111", "positions_angstrom": [[1.279, 2.112, 10.289], [7.977, 2.748, 6.874], [0.426, 9.484, 7.456], [8.185, 10.247, 15.614], [2.584, 2.646, 5.746], [4.185, 0.449, 6.207], [9.515, 9.741, 5.269], [1.53, 5.811, 9.785], [2.039, 4.202, 7.772], [7.746, 1.691, 8.069], [10.321, 9.871, 12.649], [6.371, 1.012, 7.612], [2.518, 1.585, 9.436], [0.568, 9.525, 5.83], [7.128, 4.157, 18.092], [5.489, 5.72, 9.485], [1.37, 5.873, 11.383], [9.56, 9.828, 8.244], [6.439, 9.711, 10.297], [1.297, 8.131, 5.332], [8.063, 5.89, 12.624], [0.832, 2.171, 13.062], [8.597, 4.931, 5.632], [8.608, 6.146, 10.09], [7.622, 2.27, 9.565], [0.577, 2.852, 11.635], [0.085, 3.268, 6.244], [4.858, 7.65, 13.005], [5.068, 5.765, 11.09], [8.351, 9.051, 7.488], [9.152, 0.88, 8.074], [5.559, 10.349, 6.865], [1.264, 4.317, 11.835], [0.023, 6.644, 11.799], [2.138, 6.81, 7.508], [4.176, 8.241, 10.479], [9.833, 9.567, 9.829], [4.752, 4.454, 17.085], [5.924, 10.095, 13.395], [9.245, 4.48, 8.216], [2.243, 1.184, 7.898], [7.773, 6.522, 7.583], [8.888, 6.778, 11.549], [5.125, 8.904, 14.087], [9.147, 3.828, 6.708], [1.614, 5.299, 5.449], [8.182, 3.911, 16.837], [8.038, 7.598, 5.247], [1.598, 0.23, 5.496], [6.657, 4.666, 8.843], [1.607, 3.85, 6.254], [4.051, 5.562, 8.766], [10.165, 6.702, 6.612], [6.602, 9.758, 5.726], [8.088, 2.145, 11.121], [1.216, 6.734, 6.173], [1.142, 9.146, 16.183], [6.11, 7.189, 9.254], [5.515, 8.685, 9.554], [2.69, 1.112, 6.329], [4.206, 7.095, 11.655], [5.915, 8.243, 15.364], [9.3, 9.731, 11.416], [0.379, 1.616, 15.979], [7.238, 0.912, 16.323], [8.066, 5.465, 8.764], [3.909, 1.431, 10.068], [8.427, 0.605, 11.457], [8.619, 6.443, 6.21], [5.19, 9.317, 8.097], [2.451, 5.576, 8.52], [8.099, 9.102, 5.876], [5.555, 3.956, 21.936], [4.085, 7.457, 23.323], [2.79, 2.21, 23.698], [4.214, 9.193, 19.958], [5.232, 9.206, 23.749], [0.509, 4.821, 15.194], [9.38, 5.695, 19.745], [8.085, 3.958, 21.746], [4.158, 5.525, 19.607], [6.672, 5.706, 22.227], [1.421, 2.21, 22.224], [1.629, 0.452, 18.23], [9.619, 0.387, 18.065], [4.053, 10.208, 17.62], [1.422, 9.208, 22.221], [2.784, 3.891, 19.535], [10.483, 2.206, 23.75], [3.076, 0.444, 19.578], [6.897, 9.29, 20.078], [2.79, 9.211, 23.696], [2.789, 5.713, 23.697], [4.085, 0.456, 23.326], [8.404, 3.947, 19.698], [6.929, 7.482, 18.045], [5.643, 5.711, 18.317], [3.105, 2.829, 15.159], [1.879, 3.478, 17.808], [6.983, 0.236, 17.887], [5.595, 9.161, 18.499], [2.835, 7.458, 21.739], [1.658, 9.162, 20.105], [5.23, 5.706, 23.749], [3.668, 9.341, 14.672], [8.04, 5.709, 23.703], [9.54, 2.235, 19.757], [1.241, 2.955, 14.889], [0.305, 3.959, 21.937], [9.545, 7.754, 17.708], [0.306, 7.459, 21.936], [10.484, 9.208, 23.749], [9.336, 7.458, 23.329], [4.019, 2.192, 19.082], [1.647, 2.224, 20.12], [3.098, 8.639, 16.404], [2.692, 6.57, 11.994], [0.353, 9.27, 18.456], [4.084, 3.956, 23.327], [8.085, 0.458, 21.744], [5.759, 1.298, 15.883], [8.041, 2.21, 23.704], [8.087, 7.457, 21.745], [0.356, 2.107, 18.148], [1.745, 5.684, 20.11], [6.672, 2.208, 22.229], [9.433, 9.147, 19.915], [2.714, 6.797, 15.664], [7.058, 2.179, 20.149], [2.835, 0.459, 21.74], [5.557, 0.458, 21.937], [9.338, 0.457, 23.327], [0.306, 0.458, 21.933], [1.42, 5.71, 22.223], [2.959, 7.324, 19.629], [5.232, 2.207, 23.753], [6.673, 9.208, 22.226], [8.238, 0.533, 19.617], [5.559, 7.457, 21.936], [9.335, 3.958, 23.33], [8.041, 9.211, 23.702], [8.409, 7.373, 19.585], [2.832, 3.958, 21.742], [10.482, 5.708, 23.751], [9.553, 3.768, 17.721], [5.832, 4.089, 13.316], [4.164, 5.411, 14.845], [4.267, 2.371, 16.844], [7.999, 2.401, 16.231], [8.489, 8.326, 11.642], [6.876, 2.651, 12.05], [7.905, 7.928, 16.051], [8.045, 5.261, 15.961], [1.764, 7.67, 18.049], [9.5, 2.994, 11.3], [9.692, 7.833, 14.95], [0.589, 6.819, 16.271], [5.368, 0.591, 11.656], [9.386, 5.263, 14.01], [4.394, 7.51, 17.952], [10.204, 9.994, 14.761], [6.838, 5.751, 20.085]]}, "structure_after_r2SCAN": {"cell_angstrom": [10.5, 10.5, 29.0], "elements": "O O O O O O O O O Si O O Si Si O Si Si Si O O O O O O O Si O O O O O Si O O O O O O O O O O Si Si Si O Si O O O Si O O O Si Si O O Si Si Si O Si O Si Si O O Si O Si Si O Hf O O O O O O O Hf Hf O O O Hf Hf O Hf O O O Hf Hf O Hf O O O Hf O O O O O O Hf O O O O Hf O O Hf O Hf Hf O O O O Hf O Hf O O O O O Hf O Hf Hf O Hf Hf O Hf O Hf O O O Hg Hg Lu O O O Lu O O O O Lu Hg Hg O Lu O", "tags": "100100010010101110101101110110001101111000110010000000101110111110110000222121121221112121122211111112121211212221111122122112111222221221222122111111111111111111", "positions_angstrom": [[1.264, 1.99, 10.274], [7.977, 2.748, 6.874], [0.426, 9.484, 7.456], [8.158, 9.64, 15.17], [2.584, 2.646, 5.746], [4.185, 0.449, 6.207], [9.515, 9.741, 5.269], [1.521, 5.831, 9.768], [2.039, 4.202, 7.772], [7.746, 1.691, 8.069], [10.492, 9.711, 12.456], [6.371, 1.012, 7.612], [2.525, 1.528, 9.432], [0.568, 9.525, 5.83], [7.119, 3.498, 17.636], [5.492, 5.682, 9.461], [1.386, 5.793, 11.361], [9.56, 9.828, 8.244], [6.411, 9.671, 10.31], [1.297, 8.131, 5.332], [8.058, 5.769, 12.612], [0.877, 2.06, 13.019], [8.597, 4.931, 5.632], [8.594, 6.128, 10.098], [7.615, 2.228, 9.586], [0.605, 2.746, 11.614], [0.085, 3.268, 6.244], [4.99, 7.386, 12.99], [5.096, 5.642, 11.065], [8.351, 9.051, 7.488], [9.152, 0.88, 8.074], [5.559, 10.349, 6.865], [1.306, 4.213, 11.729], [0.029, 6.534, 11.793], [2.138, 6.81, 7.508], [4.198, 8.153, 10.514], [9.82, 9.44, 9.783], [4.753, 3.757, 16.662], [5.874, 9.887, 13.225], [9.245, 4.48, 8.216], [2.243, 1.184, 7.898], [7.773, 6.522, 7.583], [8.896, 6.699, 11.57], [5.07, 8.719, 13.982], [9.147, 3.828, 6.708], [1.614, 5.299, 5.449], [8.143, 3.159, 16.387], [8.038, 7.598, 5.247], [1.598, 0.23, 5.496], [6.657, 4.666, 8.843], [1.607, 3.85, 6.254], [4.051, 5.562, 8.766], [10.165, 6.702, 6.612], [6.602, 9.758, 5.726], [8.143, 2.034, 11.107], [1.216, 6.734, 6.173], [1.147, 8.61, 15.862], [6.102, 7.158, 9.248], [5.501, 8.639, 9.544], [2.69, 1.112, 6.329], [4.233, 6.952, 11.636], [5.764, 8.133, 15.366], [9.347, 9.612, 11.348], [0.446, 0.989, 15.641], [7.198, 0.242, 15.932], [8.066, 5.465, 8.764], [3.914, 1.34, 10.072], [8.511, 0.504, 11.423], [8.619, 6.443, 6.21], [5.19, 9.317, 8.097], [2.451, 5.576, 8.52], [8.099, 9.102, 5.876], [5.518, 3.28, 21.485], [4.048, 6.78, 22.872], [2.752, 1.533, 23.248], [4.212, 8.498, 19.484], [5.195, 8.53, 23.298], [0.556, 4.371, 14.956], [9.367, 5.055, 19.277], [8.047, 3.282, 21.295], [4.137, 4.847, 19.133], [6.634, 5.03, 21.776], [1.384, 1.533, 21.773], [1.625, -0.206, 17.881], [9.61, -0.272, 17.633], [4.057, 9.68, 17.264], [1.385, 8.532, 21.77], [2.733, 3.28, 19.122], [10.446, 1.53, 23.299], [3.099, -0.244, 19.187], [6.876, 8.583, 19.591], [2.753, 8.535, 23.245], [2.752, 5.036, 23.246], [4.048, -0.22, 22.875], [8.394, 3.324, 19.266], [6.922, 6.777, 17.568], [5.677, 5.065, 17.912], [3.291, 2.469, 14.733], [1.918, 2.753, 17.2], [6.981, -0.468, 17.443], [5.598, 8.479, 18.008], [2.798, 6.782, 21.288], [1.67, 8.487, 19.677], [5.193, 5.029, 23.298], [3.546, 9.088, 14.396], [8.002, 5.033, 23.252], [9.476, 1.58, 19.342], [1.368, 2.544, 14.913], [0.268, 3.283, 21.486], [9.493, 7.168, 17.268], [0.269, 6.782, 21.485], [10.446, 8.532, 23.298], [9.299, 6.782, 22.878], [3.984, 1.584, 18.723], [1.56, 1.649, 19.63], [3.096, 8.139, 16.065], [2.721, 6.453, 11.994], [0.348, 8.631, 18.088], [4.047, 3.279, 22.876], [8.048, -0.218, 21.293], [5.732, 0.679, 15.498], [8.004, 1.534, 23.253], [8.05, 6.781, 21.294], [0.328, 1.414, 17.785], [1.715, 5.013, 19.625], [6.635, 1.532, 21.778], [9.42, 8.492, 19.511], [2.69, 6.378, 15.154], [7.008, 1.497, 19.668], [2.798, -0.218, 21.289], [5.52, -0.218, 21.486], [9.301, -0.22, 22.876], [0.269, -0.218, 21.482], [1.383, 5.033, 21.772], [2.951, 6.661, 19.199], [5.195, 1.531, 23.302], [6.636, 8.531, 21.775], [8.208, -0.138, 19.194], [5.522, 6.781, 21.485], [9.298, 3.281, 22.879], [8.004, 8.534, 23.251], [8.383, 6.722, 19.161], [2.795, 3.282, 21.291], [10.445, 5.032, 23.3], [9.542, 3.111, 17.242], [6.235, 4.014, 13.392], [3.993, 4.762, 14.864], [4.2, 1.624, 16.51], [8.038, 1.635, 15.858], [8.495, 8.252, 11.688], [6.965, 2.472, 12.108], [7.922, 7.533, 15.664], [7.829, 4.317, 15.285], [1.761, 7.05, 17.616], [9.517, 2.933, 11.311], [9.686, 7.377, 14.576], [0.564, 6.365, 15.848], [5.189, 0.501, 11.628], [9.488, 4.765, 13.672], [4.364, 6.843, 17.508], [10.285, 9.605, 14.528], [6.815, 5.077, 19.624]]}, "run_times": ["melt and quench of 2 cells with the learned potential PET-MAD, 64 runs (162 atoms): 2,402 to 5,779 s each on 4 vCPUs (AMD EPYC, Intel Xeon).", "r²SCAN relaxation, 122 runs (162 atoms): 155 to 1,559 s each on 16 vCPUs (AMD EPYC, Intel Xeon).", "HSE06 single point, 3 runs (162 atoms): 502 to 911 s each on 16 vCPUs (AMD EPYC, Intel Xeon)."]}